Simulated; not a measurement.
{"formula": "Sc5Sn3", "space_group": "P6_3/mcm", "property": "electric field gradients and quadrupole couplings", "method": {"name": "r²SCAN", "program": "dft", "known_error": "In our tests on 74 crystals, 83 quadrupole couplings of various elements lay typically 10% from the measured ones, and within 25% four times in five, though small ones can be far off."}, "notes": ["The gradients are for atoms at rest. Vzz is the tensor's principal value of largest size. A coupling is the size of eQVzz/h, for the isotope's tabulated quadrupole moment Q (Stone, IAEA, INDC(NDS)-0833, 2021). A site's number counts its element's sites in the structure's order.", "Spin–orbit coupling is left out, which can move the gradients at and beside Sn. In our tests it moved some heavy elements' by next to nothing, and Bi's in Bi₂Se₃ by over half."], "caution": "Some of these results are doubtful; see the notes after them.", "structure": {"cell": {"a": 8.424, "c": 6.094}, "sites": [["Sc", "4d", "1/3", "2/3", 0], ["Sc", "6g", 0.2372, 0, 0.25], ["Sn", "6g", 0.606, 0, 0.25]], "relaxed_in": "r²SCAN", "starting_structure": "a measured one from the Crystallography Open Database"}, "values": {"sites": {"Sc1": {"Vzz_1e21_V_per_m2": -1.07, "asymmetry": 0.0, "Vzz_axis": "along c (towards a neighbouring Sc)", "isotope": "45Sc", "quadrupole_coupling_size_MHz": 5.68, "highest_NQR_line_MHz": 1.22}, "Sc2": {"Vzz_1e21_V_per_m2": -1.89, "asymmetry": 0.46, "Vzz_axis": "at right angles to c (towards a neighbouring Sn)", "isotope": "45Sc", "quadrupole_coupling_size_MHz": 10.0, "highest_NQR_line_MHz": 2.1}, "Sn": {"Vzz_1e21_V_per_m2": 12.0, "asymmetry": 0.21}}}, "ground_state": {"method": "r²SCAN", "program": "dft", "energy_above_hull_meV_per_atom": 0, "magnetic_order": "none"}, "notes_on_the_results": {"notes": ["At Sn, a coarser mesh of k-points may change the gradient by up to a quarter, or by 0.04 × 10²¹ V/m² where it is small."]}, "run_times": {"this_property": ["r²SCAN single point with electric field gradients (16 atoms, 704 k-points): 15 s on 16 vCPUs (AMD EPYC).", "r²SCAN single point with electric field gradients (16 atoms, 288 k-points): 24 s on 4 vCPUs (AMD EPYC).", "Together these used 5.6 vCPU-minutes."]}}